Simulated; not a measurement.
{"formula": "MgGeTe2", "space_group": "R-3m", "property": "point defect", "of": {"defect": "interstitial H"}, "method": {"name": "HSE06 supercell at one k-point, with the atoms held where r²SCAN+rVV10 left them after a search in PBEsol, and corrected for its size", "program": "VASP 6.6.1, with our DFT code for the band gap and the permittivities, and pydefect 0.10.1 for the correction", "known_error": "Hydrogen's levels were 0.09 eV from measured ones on average in eight semiconductors."}, "notes": ["Only its likeliest places were calculated, so a lower one may have been missed. Only the nearest neighbours are listed, so longer bonds may be left out."], "caution": "The crystal's structure or ground state is in some doubt; see the notes after the results.", "values": {"host_band_gap_eV": 0.63, "stable_charges": [1, -1], "transition_levels": [{"charges": "+1/-1", "above_valence_band_eV": 0.31, "below_conduction_band_eV": 0.32}]}, "structure": {"cell": {"a": 4.226, "c": 20.531}, "sites": [["Mg", "3a", 0, 0, 0], ["Ge", "3b", 0, 0, 0.5], ["Te", "6c", 0, 0, 0.2508]], "relaxed_in": "r²SCAN+rVV10", "starting_structure": "a calculated one from the Alexandria database"}, "ground_state": {"method": "r²SCAN+rVV10", "program": "our DFT code", "energy_above_hull_meV_per_atom": 80, "magnetic_order": "none"}, "notes_on_the_results": {"notes": ["Charges from +1 to −1 were calculated, in a supercell of 48 atoms whose images lie 11.1 Å apart. There, at one mean-value k-point, away from Γ, VASP relaxed eleven defect structures with PBEsol, and then, with r²SCAN+rVV10, the best at each charge that the defect held. A relaxation stops, often at its first step in the second functional, once it is predicted to gain under 4 meV more in the first or 8 meV in the second, and that gain is counted. One that runs out of steps may have up to 50 meV left. The size correction (after Kumagai and Oba) uses a static permittivity of 61 to over 200 by axis.", "VASP then ran HSE06 on two of the defect's structures and on the perfect cell, with the atoms held. Those are the states that were stable in r²SCAN or might become so, and the hybrid hasn't tested any other charge. The valence-band top is the perfect cell's highest level, moved by r²SCAN's step from its k-point to the true top, and the gap of 0.6 eV is HSE06's by our DFT code. These values leave out spin–orbit coupling, which narrows the ground state's gap by 0.07 eV.", "As the Fermi level rises through the gap, the defect's charge goes from +1 to −1. (+1/−1) lies 0.31 eV above the valence-band top and 0.32 eV below the conduction-band bottom. It takes more than one electron at once (negative U), and there the charge 0 lies 0.30 eV higher by a hydrogen-like estimate.", "Counting from the valence-band top, the study from r²SCAN+rVV10's energies, in the same gap, has (+1/−1) at 0.31 eV.", "At a charge of +1, it has 1 Te at 1.81 Å. At a charge of −1, it has 1 Ge at 1.59 Å.", "The remaining notes are on the crystal's structure and ground state.", "In r²SCAN+rVV10, a gap as narrow as this crystal's is often half the real one, or less."]}, "run_times": {"this_property": ["Our DFT code, r²SCAN single point, 2 runs (4 atoms): 5 s (108 k-points) and 5 s (392 k-points) on 4 vCPUs (AMD EPYC).", "Our DFT code, r²SCAN single point with band energies, 5 runs (4 atoms): from 5 s (242 k-points, bands at 19 k-points) to 9 s (242 k-points, bands at 150 k-points) on 4 vCPUs, summing to 33 s.", "Our DFT code, HSE06 single point with band energies (4 atoms, 196 k-points, bands at 7 k-points): 70 s on 16 vCPUs (Intel Xeon).", "Our DFT code, r²SCAN DFPT Γ-point phonons, permittivity and Born charges with their ground state (4 atoms, 196 k-points, 784-point k-mesh for the density and further k-points of its own for the field's response): 92 s on 4 vCPUs (Intel Xeon).", "Our DFT code, r²SCAN DFPT Γ-point phonons with their ground state (4 atoms, 500 k-points): 17 s on 16 vCPUs (Intel Xeon).", "pydefect, finite-size charge corrections, 14 runs: 2 to 3 s each on 4 vCPUs (AMD EPYC), summing to 34 s.", "Its runs, timed or not, include those on the perfect crystal, and the semilocal search for the defect's structures."]}}